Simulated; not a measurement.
{"formula": "RbIrO3", "space_group": "Cmcm", "property": "magnetic ground state among collinear orders", "method": {"name": "r²SCAN", "program": "The DFT code, and the DFT code for spin–orbit coupling, in r²SCAN's locally collinear form", "known_error": "On oxides and halides that come out as metals without a U in our tests, it told rightly whether a magnet has a net moment or is an antiferromagnet in 25 of 44, and gave moments to 32 of 38 that have no magnetic order. Its competing phases and elements may have used any of our builds. Put on one zero, their energies agreed within 0.13 meV per atom in nine of ten, but about one magnetic run in fifty ended in another state."}, "notes": ["The moments are spins alone, and a site's is that within a sphere whose radius is about 0.4 of its atom's shortest bond. That holds only a third to three quarters of a 4d or 5d ion's spin.", "A label such as O1 counts that element's sites, in the structure's order.", "The values with spin–orbit coupling rest on a further run, with no atom moved and the spins started along c. All the others leave it out.", "Without a U, r²SCAN can turn an insulating oxide or halide with moments into a metal.", "The magnetic orders were compared without spin–orbit coupling, which is strong on Ir, and can change which is lowest.", "r²SCAN can give a metal moments that are too large, or that the real one lacks, and can choose the wrong order."], "caution": "Some of these results are doubtful; see the notes after them.", "values": {"magnetic_order": "antiferromagnetic", "kind_of_order_is_decided_in_this_method": true, "net_moment_μB_per_formula_unit": 0.0, "site_moments_μB": {"Ir": [0.35, -0.35], "O1": [0.12, -0.12], "O2": [0.15, -0.15, 0.0]}, "with_spin_orbit": {"sizes_of_spin_moments_μB": {"Ir": 0.31, "O": {"from": 0.0, "to": 0.12}}}, "without_it_on_the_same_k_points": {"sizes_of_spin_moments_μB": {"Ir": 0.37, "O": {"from": 0.0, "to": 0.16}}}, "list_of_orders": [{"order": "the ground state's order (spins opposed in half of the Ir–Ir pairs at 3.14 Å and none at 3.67 Å)", "energy_meV_per_magnetic_atom": -11.6}, {"order": "spins opposed in all of the Ir–Ir pairs at 3.14 Å and none at 3.67 Å (0.2 μB on Ir)", "energy_meV_per_magnetic_atom": -9.4}, {"order": "spins opposed in all of the Ir–Ir pairs at 3.14 Å and all at 3.67 Å", "energy_meV_per_magnetic_atom": -2.1}, {"order": "parallel spins (0.1 μB on Ir)", "energy_meV_per_magnetic_atom": 0}]}, "structure": {"cell": {"a": 3.145, "b": 12.006, "c": 7.35}, "sites": [["Rb", "4c", 0, 0.2511, 0.25], ["Ir", "4a", 0, 0, 0], ["O", "4c", 0, 0.9538, 0.25], ["O", "8f", 0, 0.4015, 0.5439]], "relaxed_in": "r²SCAN", "starting_structure": "a guess, made by putting other elements into another crystal's structure, and relaxing or resizing it with learned potentials"}, "ground_state": {"method": "r²SCAN", "program": "The DFT code, and the DFT code for spin–orbit coupling, in r²SCAN's locally collinear form", "energy_above_hull_meV_per_atom": 11}, "notes_on_the_results": {"notes": ["By their coarse meshes of k-points, the list's energies can be several meV off.", "Spins are opposed in half of the Ir–Ir pairs at 3.14 Å and in none at 3.68 Å. The pairs that O bridges at over 140° are Ir–O–Ir at 3.68 Å (146°), all parallel.", "This is the lowest state found from 12 collinear starts. The list's distances and energies, per Ir, are from rougher runs with fewer k-points, on the structure relaxed from parallel spins. With the two compared states relaxed and with the full k-points, this state lies 18.4 meV per Ir below the state without moments. The list leaves out the state without moments, which lies at +2.8.", "Spin–orbit coupling takes the ground state's density of states at the Fermi level from 0.29 to 0.23 per eV per atom.", "By the formula's charges, its Ir has four 5d electrons, and in an octahedron spin–orbit coupling usually leaves such an ion with no moment (J = 0). So the real crystal may well have no moments on Ir, and no order of them. In our tests K₂OsBr₆ and Ba₂YIrO₆ kept their moments even with the coupling, though both are really non-magnetic (Warzanowski et al., doi:10.1103/PhysRevB.108.125120, 2023; and Hammerath et al., arXiv:1707.06027, 2017).", "The run with the coupling was started afresh, and also from larger moments. The starts ended within 0.1 meV per atom of each other, and the first is given. With the coupling, single spins ended up to 34° from their starting order and axis, so its changes include that.", "With spin–orbit coupling, Ir's spin density can point many ways within each atom, and r²SCAN has no unique form for that. The run with it takes the locally collinear form, which follows the spin's direction at each point. The gap and Ir's spin can depend strongly on that choice, and on the code. The projected form, which is the DFT code's default and takes only the spin along one axis, tends to give narrower gaps, and the multicollinear form wider ones. None is known to be the most accurate.", "The integral of the spin density's size, whatever its direction, is 0.74 μB per formula unit with the coupling and 0.89 without it."]}}